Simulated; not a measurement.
{"compound": "Ru(C5H4F)2", "formula": "C10H8F2Ru", "g_per_mol": 267.2, "ligands_with_charges_guessed_from_their_bond_lengths": {"C5H4F": "Fc1cc[cH-]c1, bound by 5 C in the start"}, "crystal": "This packing is hypothetical. The start is the measured structure of Fe(C5H4F)2 (at 173 K, Inkpen et al., 2015, doi:10.1021/acs.organomet.5b00811; COD 4088028), with its Fe replaced by Ru. A real crystal of the compound, if there is one, may pack or join in another way, which would probably make it less volatile. As it's used here, it's in P2_1/c and is made of molecules, with 4 C10H8F2Ru in a primitive cell.", "method": "Plane-wave PAW DFT in VASP 6.6.1, at 520 eV, without spin–orbit coupling. rev-vdW-DF2 relaxed the crystal, with its cell and in its starting symmetry unless a mode at Γ proved clearly unstable, and the free molecule. r²SCAN-D4, r²SCAN+rVV10 and, in all but the dearest crystals, PBE0-D4 are single points on those structures. The compound is taken to stay this crystal and to evaporate whole: melting, other crystal forms, the loss of a ligand and decomposition weren't calculated, so a value doesn't show that it can be sublimed. Each molecule is in a cube that keeps it over 9 Å from its images, with a dipole correction. The crystal's k-mesh is 3×2×2 for its energies, in a primitive cell of 7.1×10.6×11.4 Å. PBE0's exact exchange is cut off at 7 Å in both phases. No larger or smaller molecule was tried in the vapour. Every method shares rev-vdW-DF2's harmonic vibrations. The crystal has no thermal expansion or disorder, which overstates the entropy of sublimation and the pressure. The gas is ideal, with one conformer and any mirror image. Above its melting point the real pressure is the liquid's, which is lower. The vibrations come from finite differences, of 0.015 Å in the gas and 0.015 Å in the crystal, in a cell of 168 atoms at one k-point, with Phonopy and no dipole–dipole correction. Imaginary modes count as real, and none as under 8 cm⁻¹. By our own approximation, each group that can turn has a weak further spring, so that its entropy tends to a free rotor's and doesn't grow without limit.", "known_errors": ["In a check against measurements, rev-vdW-DF2 met our marks for enthalpies and temperatures, but missed our mark for changes between like compounds. They're mostly halides, carbonyls, cyclopentadienyls and β-diketonates, with no amide or alkoxide. Some vibrations, single points and gases' shapes were redone after its first scores.", "On 69 measured crystals the enthalpy's mean error was 13% in rev-vdW-DF2, 13% in r²SCAN-D4, 19% in r²SCAN+rVV10 and 11% in PBE0-D4, with biases of +8%, +3%, +17% and +3%. Part of that is the measurements', as two of one compound differ by 13% on average, in the 39 that have several. In rev-vdW-DF2 the change between 92 like pairs was off by 14 kJ/mol (81% of its mean size), with the right sign in 40 of the 53 changes of 10 kJ/mol or more.", "On 29, the kelvins at which a measured pressure is reached were off by 8%, 12%, 8% and 12%, in that order of methods, and the pressures by a mean 1.0, 1.6, 1.0 and 1.7 powers of ten. For the 16 metal-organics, hypothetical packings included, log10 of the calculated pressure over the measured one averaged +1.2, +1.9, +0.1 and +2.4, and 9 M(acac)3's entropies of sublimation were 12 to 20% too high, which r²SCAN+rVV10's high enthalpies offset.", "Hypothetical packings were off by 24% in 25 enthalpies and 15% in 6 temperatures, in rev-vdW-DF2. The worst temperature, ZrBr4's, was off by -44%.", "A second DFT program, our DFT code, repeated 44 early crystals' static energies on the same structures. It differed by a mean 1.5% in r²SCAN+rVV10, but was always lower in rev-vdW-DF2: by 4 to 7% for compounds with carbon, and by up to 18% for halides.", "In small crystals, 680 eV (six tested) or finer grids (five) moved the static energies by 0.6% at most. Another 3 Å on the least vacuum and the mesh's least repeat (eleven) moved them by up to 0.3%, or 2% in SbI3. A larger cell for the vibrations moved six crystals' entropies by up to 1.6%, and their lowest optical modes by up to 7%, but in 39 whose first cell had forces of over 0.04 eV/Å it moved the entropy by up to 6%, and in 17 of those a low mode by 10 to 58%. ", "For a random 30 early molecules of over 35 atoms, a longer search of the gas's shapes, from another seed, gained at most 0.6 kJ/mol (0.3% of the static energy). "], "spin": {"net_unpaired_electrons": "0", "about": "No other spin of the crystal's own molecule was calculated."}, "sublimation": [{"change": "Ru(C5H4F)2, crystal → Ru(C5H4F)2, gas", "static_energy_kJ_per_mol": {"rev-vdW-DF2": 97.4, "r²SCAN-D4": 91.7, "r²SCAN+rVV10": 108.6, "PBE0-D4": 85.2, "range": "23.4 kJ/mol, 24% of their mean size"}, "enthalpy_at_298_K_kJ_per_mol": {"rev-vdW-DF2": 91.6, "r²SCAN-D4": 85.8, "r²SCAN+rVV10": 102.7, "PBE0-D4": 79.4, "range": "23.3 kJ/mol, 26% of their mean size"}, "entropy_at_298_K_and_1_bar_J_per_mol_K": 208, "zero_point_change_kJ_per_mol": -3.8}], "vapour_pressure_over_the_crystal": {"°C": [25, 75, 125], "log10_Pa": {"r²SCAN-D4": [0.9, 3.0, 4.6], "r²SCAN+rVV10": [0.5, 2.4], "PBE0-D4": [2.0, 4.0, 5.4]}, "K_at_which_it_is_133_Pa_(1_Torr)": {"rev-vdW-DF2": 348, "r²SCAN-D4": 326, "r²SCAN+rVV10": 391, "PBE0-D4": 301, "range": "90 K, 26% of their mean size"}}, "parts_of_the_first_static_energy_kJ_per_mol": {"parting_the_rigid_molecules_in_rev-vdW-DF2": 100.4, "their_relaxing_in_the_gas_in_rev-vdW-DF2": -3.0, "the_D4_term_of_r²SCAN-D4": 50.3, "the_D4_term_of_PBE0-D4": 87.3}, "in_rev-vdW-DF2": {"mean_bonds_Å": {"relaxed_crystal": {"Ru–C": 2.186}, "gas": {"Ru–C": 2.183}}, "crystal": {"density_g_per_cm3": 2.205, "short_contacts_between_molecules_Å": {"F···H": 2.54, "C···H": 2.88, "C···C": 3.46, "Ru···C": 4.11}, "lowest_optical_modes_at_Γ_cm-1": "35 39 41 45 45 51 52 58 60 61 63 63", "space_group": "P2_1/c", "hall_symbol": "-P 2ybc", "cell_Å_and_degrees": [7.096, 10.555, 11.271, 90.0, 107.522, 90.0], "fractional_sites": "Ru 0.5926 0.7601 0.9354; F 0.2622 0.5528 0.8179; F 0.7969 0.5507 0.8112; C 0.3328 0.8754 0.9291; C 0.3925 0.8059 0.0440; C 0.8406 0.8748 0.9186; C 0.9000 0.8067 0.0344; C 0.2816 0.7867 0.8280; C 0.3790 0.6726 0.0159; C 0.7877 0.7850 0.8185; C 0.8850 0.6731 0.0078; C 0.3104 0.6636 0.8832; C 0.8163 0.6626 0.8753; H 0.3273 0.9781 0.9200; H 0.4395 0.8470 0.1371; H 0.8364 0.9772 0.9079; H 0.9489 0.8492 0.1268; H 0.2278 0.8079 0.7292; H 0.4097 0.5936 0.0812; H 0.7391 0.8047 0.7191; H 0.9218 0.5950 0.0739"}, "gas": {"Ru(C5H4F)2": {"search": "The learned potential OrbMol-v2 relaxed 16 shaken starts, with any groups turned, and no other isomer tried. DFT relaxed the shape that it has in the crystal's start, and the potential's lowest. The first ended lower, by 0.4 kJ/mol. One ring was then turned halfway to its next atom and it was relaxed again, which lowered it by 1.9 kJ/mol.", "ligand_atoms_at_bonding_distance": "Ru has 10 C", "dipole_D": 2.53, "symmetry_within_0.3_Å": {"symmetry_number": 2, "is_chiral": true}, "lowest_modes_cm-1": "25 99 115 233 234 337 351 357 387 416 424 447", "structure_Å": "Ru -0.006 -0.227 -0.165; F -1.733 2.436 -0.325; F 1.803 0.389 2.375; C -1.903 -1.067 0.514; C -1.854 -1.118 -0.923; C 1.794 -1.283 -0.820; C 1.879 0.096 -1.218; C -1.827 0.307 0.925; C -1.744 0.224 -1.421; C 1.716 -1.338 0.613; C 1.858 0.915 -0.039; C -1.729 1.078 -0.275; C 1.756 0.017 1.068; H -1.996 -1.923 1.177; H -1.904 -2.019 -1.529; H 1.801 -2.140 -1.489; H 1.960 0.458 -2.240; H -1.860 0.699 1.937; H -1.708 0.546 -2.458; H 1.667 -2.222 1.242; H 1.927 1.997 0.019"}}}, "run_times": ["r²SCAN single point on a molecule, to choose its spin, in VASP (21 atoms): 54 s on 16 vCPUs (AMD EPYC).", "rev-vdW-DF2 relaxation of a crystal and its cell in VASP (84 atoms): 1,449 s on 16 vCPUs (AMD EPYC).", "rev-vdW-DF2 force constants of a crystal by finite differences in VASP, 2 runs (168 atoms): 4,446 to 4,544 s each on 16 vCPUs (AMD EPYC, Intel Xeon).", "phonons and free energies from the force constants, in Phonopy (84 atoms): 5 s on 4 vCPUs (AMD EPYC).", "single points on a crystal, up to r²SCAN+rVV10, in VASP (84 atoms): 461 s on 16 vCPUs (AMD EPYC).", "single points on a crystal, up to PBE0, in VASP (84 atoms): 10,674 s on 16 vCPUs (Intel Xeon).", "rev-vdW-DF2 single point on a molecule in its crystal's shape, in VASP (21 atoms): 90 s on 16 vCPUs (Intel Xeon).", "a search of a molecule's shapes, with the learned potential OrbMol-v2 (21 atoms): 35 s on 8 vCPUs (AMD EPYC).", "rev-vdW-DF2 relaxation of a molecule in VASP, 3 runs (21 atoms): 660 to 1,253 s each on 16 vCPUs (AMD EPYC, Intel Xeon).", "rev-vdW-DF2 force constants of a molecule by finite differences in VASP (21 atoms): 1,969 s on 16 vCPUs (Intel Xeon).", "single points on a molecule, up to r²SCAN+rVV10, in VASP (21 atoms): 307 s on 16 vCPUs (AMD EPYC).", "single points on a molecule, up to PBE0, in VASP (21 atoms): 165 s on 16 vCPUs (Intel Xeon)."]}